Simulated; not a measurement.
{"formula": "InAlSe2", "space_group": "Cm", "property": "refractive index and optical absorption", "method": {"name": "r²SCAN+rVV10 by independent particles, moved to HSE06's gap, without excitons, local fields, phonons or spin–orbit coupling", "program": "dft", "known_error": "In our tests on 54 crystals with direct gaps over 1.2 eV, it missed the refractive index measured below the gap by 3% on average, while Abbe numbers were about a quarter too high, and absorption near the edge was often only half the measured."}, "notes": ["The onsets share the error of HSE06's gap. In our tests on 150 semiconductors to which it gave 1 to 4 eV, HSE06 missed the measured gap by 0.3 eV on average, and was up to about 1 eV too narrow in ionic ones.", "Coordinates of k are in the reciprocal axes of the conventional cell."], "caution": "Some of these results are doubtful; see the notes after them.", "structure": {"cell": {"a": 17.394, "b": 3.88, "c": 6.425, "beta": 100.97}, "sites": [["In", "2a", 0, 0, 0], ["In", "2a", 0.3792, 0, 0.6662], ["Al", "2a", 0.6186, 0, 0.5983], ["Al", "2a", 0.7558, 0, 0.1714], ["Se", "2a", 0.0427, 0, 0.4647], ["Se", "2a", 0.33, 0, 0.1099], ["Se", "2a", 0.6241, 0, 0.9761], ["Se", "2a", 0.7498, 0, 0.5423]], "relaxed_in": "r²SCAN+rVV10", "starting_structure": "a calculated one from the Alexandria database"}, "values": {"refractive_index_at_long_wavelengths": 2.93, "electronic_permittivity": 8.57, "refractive_index_at_589_nm": 3.81, "refractive_index_at_589_nm_by_polarisation": {"at 37° from c": 3.25, "at 48° from a": 3.99, "along b": 4.19}, "birefringence_at_long_wavelengths": 0.282, "birefringence_at_589_nm": 0.941, "abbe_number": null, "onset_of_direct_absorption_at_1_per_μm_eV": 1.95, "onset_above_band_gap_eV": 0.78, "onset_of_direct_absorption_at_10_per_μm_eV": 2.1, "direct_absorption_at_589_nm_per_μm": 10, "efficiency_of_an_ideal_solar_cell_0.5_μm_thick_by_direct_absorption_percent": 13.0}, "ground_state": {"method": "r²SCAN+rVV10", "program": "dft", "energy_above_hull_meV_per_atom": 68, "magnetic_order": "none"}, "notes_on_the_results": {"notes": ["Every transition is moved up by 0.21 eV, which makes the least direct gap 1.76 eV, as in HSE06. The band gap in HSE06 is 1.17 eV, and without phonons nothing is absorbed between the two.", "The transition across r²SCAN+rVV10's least direct gap, at the zone-boundary point k = (1, 0, −0.5), is weak: its Kane energy 2|p|²/m is 0.09 eV, as a mean over polarisations. The first transition at that point whose mean Kane energy is 1 eV or more lies 0.35 eV higher.", "Some polarisation reaches 1 per μm at 1.95 eV, and at 2.03 eV all of them do, a spread of 0.09 eV. The first polarisation lies along b and the last at 23° from a, 90° apart.", "Up to 9 eV, the mean ε₂, smoothed by 0.1 eV, has peaks of 9.0 at 2.9 eV and 10 at 4.5 eV.", "Light of 589 nm lies above the direct gap, so the index there is the real part of a complex one, which we haven't tested and which can change fast with the wavelength. The mean index rises by 0.2019 from 656 to 486 nm, for an Abbe number of 13.8, which doesn't count, since the crystal absorbs at or near those wavelengths.", "Sunlight (AM1.5G) offers 41.5 mA/cm² above the band gap of 1.17 eV, of which a film 500 nm thick on a mirror, with no reflection at its front, absorbs 16.6 by direct transitions. With only the radiative loss of a perfect absorber with that gap, a film's efficiency would be 13.0%. With so indirect a gap a real film also absorbs with a phonon's help, as silicon does, and could be far more efficient.", "The remaining notes are on the crystal's structure and ground state.", "The crystal lies 68 meV per atom above another structure of this formula, one from OQMD in space group I4/mcm.", "At its size, the gap in r²SCAN+rVV10 is typically 20 to 40% too narrow, by our tests, and can be under half the real one."]}, "run_times": {"this_property": ["HSE06 single point with band energies (8 atoms, 100 k-points, bands at 5 k-points): 38 s on 16 vCPUs (Intel Xeon).", "r²SCAN+rVV10 single point with independent-particle optics (8 atoms, 100 k-points, 87 bands, k·p interpolation between the k-points): 93 s on 4 vCPUs (Intel Xeon).", "r²SCAN+rVV10 single point with independent-particle optics (8 atoms, 100 k-points, 1 k-point for the optics, 15 empty bands): 68 s on 4 vCPUs (Intel Xeon).", "Together these used 21 vCPU-minutes."]}}